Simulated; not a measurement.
{"formula": "K3AgS2", "space_group": "R-3c", "property": "electric field gradients and quadrupole couplings", "method": {"name": "r²SCAN+rVV10", "program": "dft", "known_error": "In our tests on 74 crystals, 83 quadrupole couplings of various elements lay typically 10% from the measured ones, and within 25% four times in five, though small ones can be far off."}, "notes": ["The gradients are for atoms at rest. Vzz is the tensor's principal value of largest size. A coupling is the size of eQVzz/h, for the isotope's tabulated quadrupole moment Q (Stone, IAEA, INDC(NDS)-0833, 2021).", "The remaining notes are on the crystal's structure and ground state.", "r²SCAN+rVV10 puts Cu's and Ag's filled d levels too high, so such a compound's gap is typically 0.6 to 1.1 eV too narrow, and can close."], "values": {"sites": {"K": {"Vzz_1e21_V_per_m2": 1.49, "asymmetry": 0.59, "Vzz_axis": "at 58° to its shortest bond (to S)", "isotope": "39K", "quadrupole_coupling_size_MHz": 2.17, "highest_NQR_line_MHz": 1.14}, "Ag": {"Vzz_1e21_V_per_m2": -26.3, "asymmetry": 0.0}, "S": {"Vzz_1e21_V_per_m2": 7.37, "asymmetry": 0.0, "isotope": "33S", "quadrupole_coupling_size_MHz": 12.4, "highest_NQR_line_MHz": 6.18}}}, "structure": {"cell": {"a": 8.486, "c": 17.916}, "sites": [["K", "18e", 0.2776, 0, 0.25], ["Ag", "6b", 0, 0, 0], ["S", "12c", 0, 0, 0.1304]], "relaxed_in": "r²SCAN+rVV10", "starting_structure": "a calculated one, made by putting other elements into a structure from the Materials Project or the Crystallography Open Database and relaxing it with the learned potential PET-OMat"}, "ground_state": {"method": "r²SCAN+rVV10", "program": "dft", "energy_above_hull_meV_per_atom": 0, "magnetic_order": "none"}, "run_times": {"this_property": ["r²SCAN+rVV10 single point with electric field gradients (12 atoms, 5×5×5 k-mesh): 31 s on 4 vCPUs (Intel Xeon)."]}}